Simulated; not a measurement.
{"formula": "Y3IrO6", "space_group": "R-3", "property": "Seebeck coefficient against doping and temperature", "of": {"carriers": "electrons"}, "method": {"name": "Boltzmann equation at a constant relaxation time, on HSE06's bands with spin–orbit coupling, as our own script fitted them to its levels and r²SCAN's", "program": "The DFT code and BoltzTraP2 26.3.1", "known_error": "In our only tests with gaps over 1 eV in r²SCAN, on three oxides and TiCoSb, whose gaps reach 2.2 eV, it fell short of all 14 measured coefficients, typically by a third."}, "notes": ["BoltzTraP2 interpolated the bands from 52 k-points that symmetry leaves distinct, and misses further points near the edges by about 1 meV.", "Each mass is that of one parabolic band with as many electrons and the same conductivity or Seebeck coefficient.", "The values without an axis are for grains of all orientations side by side.", "While one sign of carrier conducts, the coefficient depends on how the relaxation time changes with energy, and not on its length. The second set of values has scattering in proportion to the density of states, which in doped crystals missed measurements by more, nearly always falling short, and sometimes had the wrong sign.", "Doping only moves the Fermi level in the static crystal's bands, which is crude at 10²¹ per cm³. Phonon drag and polarons are left out, and whether the crystal can be so doped or so heated isn't calculated.", "The remaining notes are on the crystal's structure and ground state.", "In our tests on compounds of Rh, Ir, Pd, Pt or Au with oxygen or a halogen, the gap in r²SCAN was typically 30 to 50% narrower than HSE06's, which may itself be too wide.", "With spin–orbit coupling a gap in r²SCAN is usually too narrow, so it needn't be nearer the real one than the gap without."], "caution": "Some of these results are doubtful; see the notes after them.", "structure": {"cell": {"a": 9.669, "c": 9.996}, "sites": [["Y", "18f", 0.0464, 0.267, 0.1865], ["Ir", "3a", 0, 0, 0], ["Ir", "3b", 0, 0, 0.5], ["O", "18f", 0.0305, 0.197, 0.8939], ["O", "18f", 0.0366, 0.2094, 0.4017]], "relaxed_in": "r²SCAN", "starting_structure": "a calculated one from the Alexandria database"}, "values": {"net_doping_per_cm3": [1e+18, 1e+19, 1e+20, 1e+21], "seebeck_coefficient_microvolt_per_K": {"300 K": [-757, -559, -360, -162], "600 K": [-803, -604, -406, -206], "900 K": [-827, -629, -430, -230]}, "seebeck_coefficient_with_scattering_by_density_of_states_microvolt_per_K": {"300 K": [-717, -519, -323, -141], "600 K": [-796, -598, -400, -206], "900 K": [-836, -638, -440, -243]}, "seebeck_coefficient_by_axis_microvolt_per_K": {"a": {"300 K": [-755, -557, -358, -159], "600 K": [-801, -602, -404, -204], "900 K": [-826, -628, -429, -229]}, "c": {"300 K": [-765, -567, -369, -174], "600 K": [-810, -612, -414, -213], "900 K": [-832, -634, -435, -235]}}, "conductivity_over_relaxation_time_1e18_per_ohm_m_s": {"300 K": [0.0055, 0.055, 0.54, 4.8], "600 K": [0.0034, 0.034, 0.34, 3.1], "900 K": [0.0025, 0.025, 0.25, 2.4]}, "conductivity_over_relaxation_time_by_axis_1e18_per_ohm_m_s": {"a": {"300 K": [0.0065, 0.065, 0.64, 5.7], "600 K": [0.004, 0.04, 0.4, 3.6], "900 K": [0.0029, 0.029, 0.29, 2.7]}, "c": {"300 K": [0.0033, 0.033, 0.33, 3.0], "600 K": [0.0023, 0.023, 0.22, 2.1], "900 K": [0.0017, 0.017, 0.17, 1.6]}}, "fermi_level_above_the_conduction_band_bottom_eV": {"300 K": [-0.17, -0.12, -0.06, 0.01], "600 K": [-0.4, -0.28, -0.16, -0.04], "900 K": [-0.64, -0.46, -0.28, -0.1]}, "conductivity_mass_in_electron_masses": {"300 K": [5.2, 5.2, 5.2, 5.9], "600 K": [8.2, 8.2, 8.3, 9.0], "900 K": [11, 11, 11, 12]}, "seebeck_mass_in_electron_masses": {"300 K": [7.7, 7.7, 7.6, 6.8], "600 K": [5.5, 5.5, 5.4, 5.0], "900 K": [4.4, 4.4, 4.4, 4.1]}, "highest_power_factor_over_relaxation_time_1e10_W_per_m_K2_s": {"300 K": 13, "600 K": 13, "900 K": 12}, "doping_at_that_power_factor_per_cm3": {"300 K": 7e+20, "600 K": 1e+21, "900 K": 1e+21}, "seebeck_coefficient_at_that_power_factor_microvolt_per_K": {"300 K": -192, "600 K": -206, "900 K": -230}, "gap_of_these_bands_eV": 3.64}, "ground_state": {"method": "r²SCAN", "program": "dft", "energy_above_hull_meV_per_atom": 78, "magnetic_order": "none"}, "notes_on_the_results": {"notes": ["The electrons are so heavy that they may hop rather than move in bands, which the calculation assumes.", "The bands are r²SCAN's, corrected by a fit to HSE06's own levels at 36 k-points. Near the edges the fit misses a point that is left out of it by about 5 meV, on average.", "The bands have a gap of 3.64 eV, against a gap of 2.25 eV in r²SCAN with spin–orbit coupling.", "Within 0.3 eV of their bottom, the conduction bands have minima at the zone-boundary point k = (0.5, 0.5, 0) (3 valleys), at a point near k = (0, 0, 0.45) (2 valleys, 0.08 eV higher) and at the zone-boundary point k = (0.5, 0, 0.5) (3 valleys, 0.27 eV higher). Here k is in the reciprocal axes of the conventional cell. Valleys with a barrier of under 15 meV between them count as one.", "The highest power factor is sought among the dopings of 10¹⁷ to 10²¹ per cm³ that give the coefficient the carriers' own sign, and leave the Fermi level within 0.5 eV of the gap. At 600 and 900 K it is still rising at one of those limits."]}, "run_times": {"this_property": ["r²SCAN+SOC single point with band energies, 4 runs (20 atoms, 54 k-points): from 14 s (bands at 4 k-points) to 38 s (bands at 52 k-points) on 16 vCPUs (AMD EPYC), summing to 91 s.", "Gaussian-process model of a hybrid's correction to the bands, 3 runs: 1 s each on 4 vCPUs (AMD EPYC), summing to 3 s.", "HSE06+SOC single point with band energies, 5 runs (20 atoms, 3×3×3 k-mesh, bands at 6 k-points, light settings): 94 s to 1.9 min each on 32 vCPUs (AMD EPYC), summing to 8.7 min.", "BoltzTraP2, band interpolation and Boltzmann transport (20 atoms, 11 bands, 52 irreducible k-points): 4 s on 4 vCPUs (AMD EPYC).", "BoltzTraP2, band interpolation and search for valleys (20 atoms, 11 bands, 52 irreducible k-points): 2 s on 4 vCPUs (AMD EPYC).", "Together these used 5.0 vCPU-hours."]}}